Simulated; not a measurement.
{"step": "Al(CH3)2BrCl* → Al(CH3)2Br* + Cl*", "face": "γ-TiAl(110)", "about": "Part of a network of reactions for the thermal atomic layer deposition of TiAl on itself. The slab was cut from the crystal at rev-vdW-DF2's lattice (a = 2.808, c = 4.064 Å), and is 8.4 Å thick, with its lowest 57% of atoms held and Al outermost. Its indices are those of the usual four-atom cell, whose a is √2 times that one. In rev-vdW-DF2 it had the lowest surface energy, by only 1 to 3%, of 8 endings of 5 low-index faces that aren't polar, each in its smallest cell, at chemical potentials midway between those of the film's equilibria with its two neighbouring solids. In rev-vdW-DF2's tests of this slab with Cl, CO and an adatom, a finer k-mesh than the energies' moved an energy of adsorption by up to 0.02 eV (1.3%), a wider cell (where the site was the same) by 0.02 eV (1.4%), and more held layers by 0.09 eV (6.0%), where the percentages are of those energies' mean size. The film is taken to be this form of the crystal, though it may grow in another, or be amorphous. The clean slab has no moment in rev-vdW-DF2, but r²SCAN+rVV10 has a magnetic state that is 5 meV an atom lower, which isn't used.", "method": "Plane-wave PAW DFT in our DFT code. rev-vdW-DF2 made the structures and vibrations, from starts that learned potentials proposed, and r²SCAN+rVV10, optB88-vdW and RPBE are single points on those structures. optB88-vdW is close kin to rev-vdW-DF2, so their agreement shows little, and RPBE has no dispersion, so it binds large fragments too weakly. A star marks what is adsorbed. Each fragment is alone in its cell on a clean face, where a film that grows is crowded and rough. Energies are electronic, with no zero-point energy unless they say so. The slab is Al48Ti36, with its lowest 48 atoms held, in a cell of 1.37 nm² by 27.5 Å, with a dipole correction. Its k-mesh is 2×2 shifted for structures and 3×3 for energies, which are extrapolated from a Gaussian smearing of 0.2 eV. Each energy had a search for lower electronic states. rev-vdW-DF2's also tested for a magnet, and the other methods have spin only where it found one. Wavenumbers are with the slab held still, so by the reduced mass the stretch of a bond to one of its atoms is too low, by up to about half where that atom is much the lighter. Reactants and products are each at their lowest found, and apart, from runs that aren't among those timed here. Atoms count as bonded within 1.22 times the sum of their covalent radii plus 0.1 Å, and hollows of different stacking aren't told apart.", "search": "The learned potential PET-MAD began 18 scans and 40 guesses with the bonds half made, and refined the lowest, which it also tried at 24 other places. Another learned potential climbed from 32 copies of the lowest tops. A second search began from a low pose of Al(CH3)2BrCl* that DFT had relaxed, and DFT also tried pulling that apart. DFT tried 3 of the lowest paths, and a lower one may exist. Moves between sites and conformers are taken to be faster than the step. One calculator jumped between all these structures, which is the likely cause of any warning on its trajectory's energy.", "known_errors": ["Against 15 barriers of small molecules on Ru, Rh, Ir and NiAl, derived from measurements (three are those of functionals that match molecular beams, one of them RPBE), the mean absolute error was 0.41 eV (46% of the mean size) in rev-vdW-DF2, 0.50 (55%) in r²SCAN+rVV10, 0.35 (39%) in optB88-vdW and 0.16 (18%) in RPBE. On average rev-vdW-DF2 put the 7 from the gas 0.56 eV (77%) too low, the 5 splittings on the surface 0.29 eV (31%) too low and the 3 recombinations 0.28 eV (22%) too high. In rev-vdW-DF2, 29 differences between them of over 0.2 eV (0.87 on average) were 58% off, and 86% had the right sign. So rev-vdW-DF2 missed our pass mark (0.2 eV and 25%, with differences under 50% off and 85% right in sign). RPBE met it. Trends between faces are barely tested. No measured case had a halogen, a precursor or a large ligand, or was on Mo or a silicide.", "In all 26 whole reactions that were checked against tabulated enthalpies (of metal halides, carbonyls and RuO₄), all four methods put the way from the gaseous precursor to the film too far uphill, by a mean 1.6 to 1.9 eV a molecule (47% to 57% of the mean size). Their spread doesn't show this error, and how it's shared among the steps is unknown.", "A random 162 steps were searched again on PET-MAD alone, about three times as hard and from another seed. In rev-vdW-DF2 its top was over 0.1 eV lower (about 14% of a typical barrier) in 24, and that much higher in 11. Only 10 of the lower ones were converged saddles that lead to the products, and those were at most 0.5 eV lower.", "As a test of the program alone, VASP made r²SCAN+rVV10 single points on the same structures for 1099 steps of smaller fragments without spin. Its barriers differed from our DFT code's by a mean 0.004 eV (0.6% of their mean size), and by at most 0.03."], "outcome": "On the lowest proposed path DFT found no saddle, and its start relaxed straight to the products. The top is no stationary point: DFT relaxed it with its reacting coordinates held where PET-MAD's path was highest, and with springs on any other bond within the adsorbate that was about to part.", "top_above_the_reactants_eV": {"r²SCAN+rVV10": 0.6, "optB88-vdW": 0.64, "RPBE": 0.92}, "reaction_energy_eV": {"rev-vdW-DF2": -0.03, "r²SCAN+rVV10": -0.11, "optB88-vdW": 0.1, "RPBE": 0.19, "range": "0.30 eV, 279% of their mean size (0.21 eV without RPBE)", "signs": "differ"}, "rates": {"about": "By transition-state theory, at kT/h over the highest in free energy of the top and the two sides, with no tunnelling, diffusion or count of equivalent paths. Where two fragments meet, a constant is per site, and is to be multiplied by both coverages. The adsorbate's atoms vibrate harmonically on a rigid slab, with imaginary modes and those under 50 cm⁻¹ raised to that, which understates the entropy of what is loosely bound.", "°C": [200, 300, 400], "forward": {"rev-vdW-DF2_zero_point_change_to_the_top_eV": -0.01, "rev-vdW-DF2_prefactor_over_the_top_at_300_°C_per_s": "7.6e+11", "log10_rate_constant_per_s": {"rev-vdW-DF2": [6.3, 7.3, 8.0], "r²SCAN+rVV10": [5.6, 6.7, 7.5], "optB88-vdW": [5.2, 6.4, 7.2], "RPBE": [2.2, 3.9, 5.1], "range": [4.1, 3.4, 2.9], "range_without_RPBE": [1.1, 0.9, 0.8]}}, "backward": {"rev-vdW-DF2_zero_point_change_to_the_top_eV": 0.01, "rev-vdW-DF2_prefactor_over_the_top_at_300_°C_per_s": "2.6e+12", "log10_rate_constant_per_s": {"rev-vdW-DF2": [6.3, 7.3, 8.1], "r²SCAN+rVV10": [4.7, 6.0, 7.0], "optB88-vdW": [6.5, 7.6, 8.3], "RPBE": [4.5, 5.9, 6.8], "range": [2.0, 1.7, 1.5], "range_without_RPBE": [1.8, 1.6, 1.3]}}}, "in_rev-vdW-DF2": {"apart": {"Al(CH3)2BrCl*": "Br to 1 Al; Cl to 1 Al", "Al(CH3)2Br*": "Al to 4 Al and 1 Ti; Br to 1 Al; C to 1 Al", "Cl*": "Cl to 2 Al"}, "along_the_path": {"top": {"eV_against_the_top_on_the_structures_mesh": 0.0, "parting_Al1–Cl11_Å": 2.75, "bonded": "Al to 2 Al; Br to 2 Al; Cl to 2 Al"}, "after": {"eV_against_the_top_on_the_structures_mesh": -0.46, "parting_Al1–Cl11_Å": 3.71, "bonded": "Al to 3 Al and 1 Ti; Br to 1 Al; C to 1 Al; Cl to 2 Al"}}, "at_the_top": {"bonds_to_the_slab_Å": {"Al1–Al(s)": [2.91, 2.91], "Br2–Al(s)": [2.61, 2.71], "Cl11–Al(s)": [2.45, 2.51]}, "own_bonds_Å": {"Al1–Br2": 2.89, "Al1–C3": 1.99, "Al1–C7": 1.99, "Al1–Cl11": 2.75}, "bader_charge_e": -1.38, "bader_charges_e": {"Al1": 1.74, "Br2": -0.79, "C3": -0.69, "C7": -0.69, "Cl11": -0.88}, "work_function_eV": {"clean": 4.29, "with_it": 4.59}, "largest_move_of_a_slab_atom_Å": 0.17, "wavenumbers_cm-1": "18 37 41 80 85 105 110 120 132 136 150 191 202 212 230 530 593 640 664 680 696 1160 1166 1393 1395 1397 1404 2910 2913 2981 2984 3005 3006", "structure_Å": "Al1 0.00 0.00 1.92; Br2 -2.45 -1.50 2.28; C3 -0.83 1.51 2.92; H4 -0.44 2.48 2.60; H5 -0.56 1.38 3.99; H6 -1.93 1.53 2.86; C7 0.90 -1.47 2.91; H8 0.64 -1.35 3.98; H9 2.00 -1.46 2.84; H10 0.54 -2.46 2.60; Cl11 2.35 1.40 2.06; Al(s) 2.20 -0.04 0.01; Al(s) -2.20 -0.02 0.02; Al(s) -2.08 -2.85 0.07; Al(s) 2.07 2.79 0.06"}}, "notes": ["Another path has a saddle in rev-vdW-DF2, at +0.15 eV from this top."], "run_times": ["a search for a fragment's poses with the learned potential PET-MAD (95 atoms): 1,565 s on 16 vCPUs (Intel Xeon).", "a search for a step's saddles with the learned potential PET-MAD, 2 runs (95 atoms): 1,047 to 2,333 s each on 16 vCPUs (AMD EPYC, Intel Xeon).", "rev-vdW-DF2 search for a saddle and its ends in our DFT code, with the learned potential PET-MAD choosing the steps, 4 runs (95 atoms): 722 to 3,507 s each on 16 vCPUs (Intel Xeon).", "rev-vdW-DF2 relaxation of a slab in our DFT code (84 atoms): 24 s on 16 vCPUs (AMD EPYC).", "rev-vdW-DF2 single point on a slab in our DFT code, with a search for lower electronic states, 3 runs (84 to 95 atoms): 22 to 383 s each on 16 vCPUs (AMD EPYC, Intel Xeon).", "r²SCAN+rVV10 single point on a slab in our DFT code, with a search for lower electronic states, 2 runs (84 to 95 atoms): 122 to 299 s each on 16 vCPUs (AMD EPYC, Intel Xeon).", "optB88-vdW single point on a slab in our DFT code, with a search for lower electronic states, 2 runs (84 to 95 atoms): 37 to 93 s each on 16 vCPUs (AMD EPYC).", "RPBE single point on a slab in our DFT code, with a search for lower electronic states, 2 runs (84 to 95 atoms): 27 to 43 s each on 16 vCPUs (AMD EPYC).", "searches for saddles and their ends with a learned potential, and not DFT (95 atoms): 9 s on one shared H100.", "rev-vdW-DF2 force constants of an adsorbate by finite differences in our DFT code, 2 runs (95 atoms): 454 to 1,961 s each on 16 vCPUs (AMD EPYC, Intel Xeon)."]}